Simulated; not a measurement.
{"formula": "KNaCuSi4O10", "space_group": "P-1", "property": "band gap and magnetic moments under pressure", "method": {"name": "r²SCAN, from cells of slightly less and more volume with the shape and atoms relaxed, at 0 K", "program": "dft", "known_error": "In our tests of r²SCAN on nine mostly stiff crystals without moments, the gap's dE/d ln V was on average 1.0 eV from the measured one and its dE/dP 7 meV per GPa, though a soft crystal's error per GPa can be many times that, and those tests say nothing of a magnet's slopes."}, "notes": ["The remaining notes are on the crystal's structure and ground state.", "r²SCAN can choose the wrong magnetic order, or give one to a crystal that really has none."], "caution": "Some of these results are doubtful; see the notes after them.", "structure": {"cell": {"a": 6.975, "b": 7.976, "c": 9.788, "alpha": 105.4, "beta": 99.36, "gamma": 114.07}, "sites": [["K", "2i", 0.1744, 0.2942, 0.4976], ["Na", "2i", 0.1653, 0.6255, 0.9084], ["Cu", "2i", 0.3307, 0.3665, 0.0866], ["Si", "2i", 0.0636, 0.8533, 0.223], ["Si", "2i", 0.3083, 0.6721, 0.357], ["Si", "2i", 0.3449, 0.1127, 0.7778], ["Si", "2i", 0.461, 0.7834, 0.7099], ["O", "2i", 0.055, 0.3044, 0.942], ["O", "2i", 0.0921, 0.066, 0.7057], ["O", "2i", 0.13, 0.7552, 0.3383], ["O", "2i", 0.2096, 0.453, 0.2428], ["O", "2i", 0.2819, 0.0526, 0.2433], ["O", "2i", 0.3253, 0.898, 0.7708], ["O", "2i", 0.3624, 0.6814, 0.528], ["O", "2i", 0.4216, 0.6079, 0.768], ["O", "2i", 0.462, 0.1688, 0.6533], ["O", "2i", 0.4646, 0.2828, 0.9374]], "relaxed_in": "r²SCAN", "starting_structure": "a measured one from the Crystallography Open Database"}, "values": {"gap_slope_with_pressure_meV_per_GPa": 8.3, "gap_slope_with_log_volume_eV": -0.3, "least_direct_gap_slope_with_log_volume_eV": 4.06, "log_moment_slope_with_log_volume": 0.07, "hydrostatic_bulk_modulus_GPa": 36.5}, "ground_state": {"method": "r²SCAN", "program": "dft", "energy_above_hull_meV_per_atom": 1, "band_gap_eV": 2.07, "magnetic_order": "ferromagnetic", "kind_of_order_is_decided_in_this_method": false}, "notes_on_the_results": {"notes": ["With 2% less and more volume (steps of 0.02 in ln V), and the shape and atoms relaxed, in the same magnetic order, the pressure changes by +0.80 and −0.66 GPa, which is a bulk modulus of 36.5 GPa. Each 1% of volume changes a by 0.06%, b by 0.61% and c by 0.44%, and the angles too.", "The r²SCAN gap changes by +4 meV when squeezed and by −8 meV when stretched, so dE/d ln V is −0.30 eV and dE/dP is 8.3 meV per GPa. The two sides differ, so that slope is rough.", "The least direct gap changes by −78 meV when squeezed and by +84 meV when stretched, so its dE/d ln V is 4.06 eV and its dE/dP is −111.3 meV per GPa.", "The integral of the spin density's size, which is 0.07 μB per atom, changes by −0.13% when squeezed and by +0.17% when stretched, so d ln m/d ln V is 0.07. The net moment doesn't change.", "A slope of under 1 eV in the volume is within the method's error, so even its sign is unsure.", "The remaining notes are on the crystal's structure and ground state.", "The magnetic order is undecided, since the lowest states are too close to rank with confidence.", "The gap depends on the order: in r²SCAN and on the same k-points, another state, with opposed spins and no net moment, has a gap that is 0.09 eV wider.", "Without a U, the gap in r²SCAN of a compound with moments on an open d shell can be several times too narrow."]}, "run_times": {"this_property": ["r²SCAN relaxation in a fixed cell, 11 runs (34 atoms, 100 k-points, spin-polarised): from 63 s (2 steps) to 2.8 min (7 steps) on 16 vCPUs (AMD EPYC), summing to 23 min.", "r²SCAN single point with band energies, 3 runs (34 atoms, 100 k-points, spin-polarised): from 68 s (bands at 81 k-points) to 69 s (bands at 80 k-points) on 16 vCPUs (AMD EPYC), summing to 3.4 min.", "Together these used 7.0 vCPU-hours."]}}